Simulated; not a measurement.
{"formula": "K3InNp2O9", "space_group": "P-3m1", "property": "relaxed structure and formation energy", "method": {"name": "r²SCAN+U (U = 1 eV on Np)", "program": "dft", "known_error": "On 18 oxides and halides of Np and Pu in our tests, each left out of the fit of its elements' energies, it missed measured formation enthalpies by 0.04 eV per atom on average, but, partly against estimated enthalpies, it put some halides 0.05 to 0.27 too low."}, "notes": ["A learned potential took the relaxation's first steps, and DFT finished it. No distortion of lower symmetry was looked for, except any that an order of spins or orbitals brings, so the crystal may be unstable against one.", "The values with spin–orbit coupling rest on a further run, with no atom moved and the spins started along c. All the others leave it out.", "The hull is built from a list of measured and predicted phases of these elements, in the same method. Most of those were relaxed by a learned potential and then loosely by DFT, which in a few left the potential's cell as it was.", "The energies of the metals with a U, and of O₂, F₂ and Cl₂, each have a shift that is fitted to measured formation enthalpies.", "A label such as K1 counts that element's sites, in the structure's order.", "The formation energy is relative to bcc K, tetragonal In, Np's fitted energy and O₂'s fitted energy.", "Our list of phases has no other structure of this formula, so none was compared.", "The moments on neptunium are the spins alone, without the orbital moment, which opposes the spin and is usually as large or larger. The real moments on neptunium, and their order, may be quite different, or they may vanish.", "Neptunium has no stable isotope, so this crystal is radioactive.", "The formation energy isn't corrected for spin–orbit coupling.", "In our tests on NpO₂ and PuO₂, the gap in r²SCAN+U was 0.9 to 1.4 eV too narrow (against the measured gaps in McCleskey et al., J. Appl. Phys. 113, 013515, 2013).", "With spin–orbit coupling a gap in r²SCAN+U is usually too narrow, so it needn't be nearer the real one than the gap without.", "r²SCAN+U can choose the wrong magnetic order, or give one to a crystal that really has none."], "caution": "Some of these results are doubtful; see the notes after them.", "values": {"formation_energy_eV_per_atom": -2.58, "energy_above_hull_meV_per_atom": 22, "band_gap_eV": 2.3, "gap_is_direct": false, "least_direct_gap_eV": 2.46, "density_g_per_cm3": 6.35, "volume_Å3_per_atom": 14.83, "magnetic_order": "antiferromagnetic", "kind_of_order_is_decided_in_this_method": true, "net_moment_μB_per_formula_unit": 0.0, "band_gap_with_spin_orbit_eV": 1.8, "dimensions_of_bonding": 3, "is_polar": false, "nearest_neighbours_Å": {"Np–O": 2.01, "In–O": 2.17, "K–O": 2.94}, "neighbours": {"K1": "12 O at 2.97 Å [KO₁₂ cuboctahedron]", "K2": "12 O (3 at 2.94, 6 at 2.97 and 3 at 3.02 Å) [KO₁₂ cuboctahedron]", "In": "6 O at 2.17 Å [InO₆ octahedron]", "Np": "6 O (3 at 2.01 and 3 at 2.12 Å) [NpO₆ octahedron]", "O1": "2 Np at 2.12 Å (180° apart) and 4 K (2 at 2.97 and 2 at 3.02 Å)", "O2": "1 Np at 2.01 Å, 1 In at 2.17 Å and 4 K (1 at 2.94 and 3 at 2.97 Å)"}, "shortest_distances_of_other_pairs_Å": {"K–Np": 3.55, "K–In": 3.62}, "lowest_mixture_of_other_formulas": [{"formula": "K2NpO4", "space_group": "I4/mmm", "share_of_atoms": 0.467, "formation_energy_eV_per_atom": -2.67, "structure_is_from": "the Materials Project"}, {"formula": "K2Np2O7", "space_group": "Imma", "share_of_atoms": 0.367, "formation_energy_eV_per_atom": -2.816, "structure_is_from": "Alexandria"}, {"formula": "In2O3", "space_group": "Ia-3", "share_of_atoms": 0.167, "formation_energy_eV_per_atom": -1.94, "structure_is_from": "the Materials Project"}], "energy_above_that_mixture_meV_per_atom": 22}, "structure": {"cell": {"a": 5.935, "c": 7.291}, "sites": [["K", "1a", 0, 0, 0], ["K", "2d", "1/3", "2/3", 0.3405], ["In", "1b", 0, 0, 0.5], ["Np", "2d", "1/3", "2/3", 0.8278], ["O", "3e", 0.5, 0, 0], ["O", "6i", 0.1716, 0.8284, 0.6728]], "relaxed_in": "r²SCAN+U (U = 1 eV on Np)", "before_relaxation": {"source": "a calculated one from the Alexandria database", "space_group": "P-3m1", "cell": {"a": 6.002, "c": 7.367}, "sites": [["K", "1a", 0, 0, 0], ["K", "2d", "1/3", "2/3", 0.3402], ["In", "1b", 0, 0, 0.5], ["Np", "2d", "1/3", "2/3", 0.829], ["O", "3e", 0.5, 0, 0], ["O", "6i", 0.1724, 0.8276, 0.674]]}}, "notes_on_the_results": {"notes": ["Through its 6 O, In shares corners with 6 Np. Through its 6 O, Np shares corners with 3 In and 3 Np (Np–O–Np 180°). That count leaves out K.", "Occupations of the f shells' natural orbitals, out of 1 for each spin, with U = 1 eV on Np: Np, majority 1.00, 0.35 × 3, 0.16, 0.14 × 2 and minority 0.25 × 2, 0.24, 0.15, 0.14 × 2, 0.00. These 5f orbitals are found without spin–orbit coupling, which would mix them, so the real states are combinations of them.", "The electrons with a U may settle in several states, and this is the lowest that a search found in this cell.", "The band gap is indirect, from A to Γ. The least direct gap lies at A."]}, "run_times": {"relaxation_and_ground_state": ["The learned potential PET-OMat, first guess at the structure, which DFT may not use (15 atoms): 8 s on 4 vCPUs (AMD EPYC).", "r²SCAN+U single point, 9 runs: from 21 s (15 atoms, 4×4×4 k-mesh, light settings) to 48 s (30 atoms, 32 k-points, spin-polarised, light settings) on 4 vCPUs (Intel Xeon), summing to 5.2 min.", "r²SCAN+U single point, 7 runs (spin-polarised): from 17 s to 32 s (both of those: 15 atoms, 240 k-points) on 16 vCPUs (Intel Xeon), summing to 2.7 min.", "r²SCAN+U search for the lowest filling of the orbitals, 2 runs (15 atoms, 18 k-points, spin-polarised, light settings): 29 s to 2.0 min each on 4 vCPUs (Intel Xeon).", "r²SCAN+U relaxation (15 atoms, 4×4×4 k-mesh, spin-polarised, 6 steps): 48 s on 16 vCPUs (Intel Xeon).", "r²SCAN+U single point with band energies, 2 runs (15 atoms, 240 k-points, spin-polarised): 38 s (bands at 6 k-points) and 40 s (bands at 39 k-points) on 16 vCPUs (Intel Xeon).", "r²SCAN+U single point with band energies (15 atoms, 36 k-points, bands at 8 k-points, spin-polarised): 49 s on 4 vCPUs (Intel Xeon).", "r²SCAN+U+SOC single point with band energies, 2 runs (15 atoms, 36 k-points): 69 s (bands at 8 k-points) and 5.9 min (with a search for the band edges over many further k-points) on 16 vCPUs (Intel Xeon).", "Together these used 3.7 vCPU-hours."]}}